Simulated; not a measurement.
{"formula": "BaMg2F6", "space_group": "P4/mmm", "property": "lattice thermal conductivity", "of": {"temperature_K": 300}, "method": {"name": "the phonons' Boltzmann equation with three-phonon, four-phonon and isotope scattering, and wave-like tunnelling between branches, on forces from r²SCAN", "program": "The DFT code, phono3py 4.13 and FourPhonon 1.3, with our own scripts for the force constants", "known_error": "In our test of r²SCAN near 300 K on 7 crystals with such strongly damped phonons, it was typically a factor of 1.4 from the measured value, and mostly too low."}, "notes": ["The crystal is taken as perfectly ordered, and any mixing of its elements on one kind of site, as in a solid solution, would usually lower the conductivity, and greatly if their masses differ widely.", "The conductivity is a mean over directions, for the perfect lattice as it is at 0 K, whether or not that survives to this temperature.", "The force constants were fitted to the forces in 86 randomly displaced supercells, with Born charges found by perturbation theory with r²SCAN.", "The strongest bonds set the cubic forces' share, which says little of a loosely held atom.", "The carriers' medians are weighted by the heat that each mode carries, and that of the free path needn't be the product of the other two. These medians follow whichever modes still carry the heat, so more scattering can raise them.", "Branches are counted from the lowest at each wavevector.", "The phonons' mesh has 1,183 wavevectors, and a listed mode's share of the heat is that of all its equivalent wavevectors together. The modes nearest Γ also stand for the longer waves that the mesh misses, so their shares, and those of the lowest frequencies, depend on the mesh. The four-phonon rates are sampled at random, so the lifetime and share of a mode that is scattered mostly that way can be far off.", "Tunnelling between branches is in the conductivity, and is left out of the shares of the heat and of the medians.", "An element's sites are numbered in the order in which the structure lists them.", "Wavevectors q are in the reciprocal axes of the conventional cell.", "The remaining notes are on the crystal's structure and ground state.", "The gap of a halide in r²SCAN is typically 25 to 35% too narrow, by our tests."], "caution": "Some of these results are doubtful; see the notes after them.", "structure": {"cell": {"a": 3.951, "c": 8.314}, "sites": [["Ba", "1a", 0, 0, 0], ["Mg", "2h", 0.5, 0.5, 0.2761], ["F", "1c", 0.5, 0.5, 0], ["F", "1d", 0.5, 0.5, 0.5], ["F", "4i", 0, 0.5, 0.2277]], "relaxed_in": "r²SCAN", "starting_structure": "a calculated one, made by putting other elements into a structure from the Materials Project or the Crystallography Open Database and relaxing it with the learned potential PET-OMat"}, "values": {"conductivity_W_per_m_K": 3.8, "conductivity_by_axis_W_per_m_K": {"a": 4.6, "b": 4.6, "c": 2.4}, "isotopically_pure_conductivity_W_per_m_K": 3.8, "conductivity_in_100_nm_grains_W_per_m_K": 2.8, "conductivity_by_axis_within_one_100_nm_grain_W_per_m_K": {"a": 3.4, "b": 3.4, "c": 1.6}, "frequency_below_which_heat_is_carried_in_100_nm_grains_cm-1": {"50%": 90, "90%": 329}, "percent_of_heat_by_the_lowest_three_branches_in_100_nm_grains": 54, "lattice_thermal_diffusivity_mm2_per_s": 1.6, "isochoric_heat_capacity_MJ_per_m3_K": 2.45, "heat_carriers": {"median_free_path_nm": 19, "median_speed_km_per_s": 2.6, "median_lifetime_ps": 6.4, "percent_of_heat_capacity_that_carries_half_the_heat": 0.72}, "frequency_below_which_heat_is_carried_cm-1": {"50%": 54, "90%": 292}, "percent_of_heat_by_frequency_cm-1": {"0 to 50": 46, "50 to 100": 21, "100 to 150": 4, "150 to 200": 8, "200 to 250": 5, "250 to 300": 8, "300 to 350": 3, "350 to 400": 3, "over 400": 3}, "percent_of_heat_by_branch": {"1": 21, "2": 32, "3": 15, "4": 1, "5": 1, "6": 2, "7 to 27": 29}, "modes_that_carry_the_most_heat": [{"branch": 2, "at": "q = (1/13, 0, 1/7)", "equivalent_wavevectors": 8, "frequency_cm-1": 26, "speed_km_per_s": 3.1, "lifetime_ps": 62, "percent_of_heat": 5.9}, {"branch": 2, "at": "q = (1/13, 0, 0)", "equivalent_wavevectors": 4, "frequency_cm-1": 22, "speed_km_per_s": 3.3, "lifetime_ps": 70, "percent_of_heat": 4.8}, {"branch": 1, "at": "q = (1/13, 0, 0)", "equivalent_wavevectors": 4, "frequency_cm-1": 16, "speed_km_per_s": 2.6, "lifetime_ps": 110, "percent_of_heat": 4.6}, {"branch": 3, "at": "q = (1/13, 0, 0)", "equivalent_wavevectors": 4, "frequency_cm-1": 38, "speed_km_per_s": 5.6, "lifetime_ps": 18, "percent_of_heat": 3.5}, {"branch": 1, "at": "q = (0, 0, 1/7)", "equivalent_wavevectors": 2, "frequency_cm-1": 13, "speed_km_per_s": 2.2, "lifetime_ps": 270, "percent_of_heat": 3.2}, {"branch": 2, "at": "q = (0, 0, 1/7)", "equivalent_wavevectors": 2, "frequency_cm-1": 13, "speed_km_per_s": 2.2, "lifetime_ps": 270, "percent_of_heat": 3.2}, {"branch": 3, "at": "q = (1/13, 0, 1/7)", "equivalent_wavevectors": 8, "frequency_cm-1": 46, "speed_km_per_s": 4.8, "lifetime_ps": 9.5, "percent_of_heat": 2.2}, {"branch": 1, "at": "q = (1/13, 1/13, 0)", "equivalent_wavevectors": 4, "frequency_cm-1": 23, "speed_km_per_s": 2.7, "lifetime_ps": 50, "percent_of_heat": 2.0}], "heat_capacity_weighted_anharmonic_linewidth_percent_of_frequency": 5.0, "cubic_forces_at_classical_thermal_displacements_percent_of_harmonic": 17, "four_phonon_percent_of_heat_carrying_phonons_scattering": 17, "tunnelling_percent_of_conductivity": 12}, "ground_state": {"method": "r²SCAN", "program": "dft", "energy_above_hull_meV_per_atom": 44, "magnetic_order": "none"}, "notes_on_the_results": {"notes": ["The conductivity would be 23% higher without four-phonon scattering, and 1% lower in the relaxation-time approximation.", "Our own correction for the longest sound waves, which phono3py's mesh samples poorly, gives 12% of the conductivity.", "The grains' walls are taken to scatter every phonon. The conductivity in grains includes 0.44 W/(m K) of tunnelling, which was calculated again with the walls' scattering added to the modes' widths. The values by axis within one grain include tunnelling.", "Tunnelling isn't calculated again for the mean values without four-phonon scattering and with one isotope of each element, but is held at 0.44 W/(m K).", "By the fitted force constants, the lowest optical mode at Γ is 120 cm⁻¹, moving the atoms mostly perpendicular to c, with 69% of its kinetic energy on F (66% on F2) and 28% on Ba; and the lowest mode of the waves that double the cell, at Z, is 32 cm⁻¹, moving the atoms mostly perpendicular to c, with 54% of its kinetic energy on Ba, 31% on F (25% on F3) and 15% on Mg. Under 40 cm⁻¹ the fit can be off by tens of cm⁻¹, and can hide a weak instability. A mode can be low because its atoms are heavy, so these shares needn't show which atom is held most loosely.", "At 300 K its phonons are strongly damped. Heat then also shifts their frequencies, which is left out, and can change the value by a third or more.", "A separate calculation of its harmonic spectrum, by frozen waves, found no imaginary mode at its own wavevectors."]}, "run_times": {"this_property": ["Drawing of randomly displaced supercells: 2 s on 4 vCPUs (AMD EPYC).", "r²SCAN single point, 90 runs: from 6 s (27 atoms, 12 k-points) to 45 s (36 atoms, 12 k-points) on 4 vCPUs, summing to 24 min.", "r²SCAN DFPT permittivity and Born charges with their ground state (9 atoms, 64 k-points, further k-points of its own for the field's response): 7 s on 4 vCPUs (Intel Xeon 6975P-C).", "phono3py and FourPhonon, phonon Boltzmann transport with three-phonon scattering and randomly sampled four-phonon processes, after a fit of force constants to given forces (9 atoms, 1,183 three-phonon q-points): 3.2 min on 16 vCPUs (AMD EPYC).", "Together these used 2.5 vCPU-hours."]}}